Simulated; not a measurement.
{"material": "amorphous SiO₂/largely crystalline HfO₂ with an oxide layer of 50% La and 50% Lu, at 10.9×10¹⁴ cations/cm²", "family": "thinner and thicker dipole layers between amorphous silica and largely crystalline hafnia", "design": {"dopant": "La", "codopant": "Lu", "share": 50, "cations": 12}, "added_cations_1e14_per_cm2": {"La": 5.44, "Lu": 5.44}, "method": "Learned potentials made this structure. NEP89 quenched the two films, and PET-MAD relaxed them, and then, with every mass set to 25 u, melted the middle of the stack at 5000 K, held it at 3200 K for 4.5 ps, cooled it to 1400 K in 9 ps and then to 100 K, and relaxed it. r²SCAN at 500 eV (PAW, Γ point, dipole correction) then relaxed it for up to 12 steps, towards 0.12 eV/Å. Atoms tagged 0 stayed where the potentials put them, and those tagged 2 moved as one body. The undoped stacks' and crystalline oxides' values were calculated beforehand in the DFT code, with the same PAW files. A threshold shift is the vacuum step of a blank, which is the same stack with a layer of HfO₂, less this stack's. The blank's layer has as many cations as this one. What HSE06 adds to the blank is taken from a blank with eight. No cell was tested for whether bonds still join the silica to the hafnia.", "check_against_measurements": "At this dose the method failed its check. With La, Al and Y, mean shifts from the blank were 0.37 V off, where predicting no shift gives 0.29, though the three came out in the measured order. From the stack with no layer, which wasn't the check's zero, they were 0.20 V off. The measured values were interpolated or scaled from other doses, and the other elements and quantities are unchecked at this one. Measured with La alone, in other stacks: −55 mV for each 10¹⁴/cm² (Suarez-Segovia et al., IEEE Electron Device Letters), and −0.35 V from a cap of unknown dose (Sato et al., VLSI Symposium 2008). No measured shift was compared for Lu.", "limits": "There is no silicon channel, gate metal or fixed charge, and the layer was put at the interface by hand. The potentials have no explicit long-range electrostatics. PET-MAD's energies favour large dipoles more than r²SCAN's do, so it probably exaggerates differences between layers. The slab's free faces can set its gap. The melt's height is fixed by an assumed volume for each oxide, which the added thickness mostly repeats.", "note": "This is one small glass. Its step scatters from glass to glass by 0.6 to 1.2 V, depending on the layer, so only the mean of many is a prediction. A state's shares are as the DFT code divides it among the atoms, and another division would give other shares.", "zero_of_the_shifts": "The blank only adds HfO₂ to HfO₂, which should shift nothing, yet its vacuum step lies 0.41 ± 0.05 V from that of the stack with no layer, for an unknown cause. So the zero of these shifts is unsure by about that much, and those from the blank were mostly more negative than the measured ones.", "threshold_shift_of_all_cells_V": {"mean": -0.626, "standard_error": 0.07, "cells": 127, "mean_from_the_stack_with_no_layer": -0.213}, "r2SCAN": {"vacuum_step_hafnia_less_silica_eV": -0.767, "slab_gap_eV": 3.978, "highest_filled_state_shares": {"O": 0.91, "Si": 0.0, "Hf": 0.01, "La": 0.04, "Lu": 0.04}, "lowest_empty_state_shares": {"O": 0.59, "Si": 0.15, "Hf": 0.02, "La": 0.02, "Lu": 0.22}, "threshold_shift_V": -0.632, "largest_force_left_eV_per_angstrom": 0.096, "dopants": {"La": {"effective_coordination_number": 5.42, "oxygen_bond_angstrom": 2.415, "share_of_its_oxygens_on_Si": 0.26, "share_of_its_oxygens_on_Hf": 0.67}, "Lu": {"effective_coordination_number": 5.16, "oxygen_bond_angstrom": 2.2, "share_of_its_oxygens_on_Si": 0.43, "share_of_its_oxygens_on_Hf": 0.5}}, "Si_O_Si_bridges": 42, "oxygens_on_one_Si": 12, "O_O_bonds": 0}, "structure_from_the_learned_potentials": {"cell_angstrom": [10.5, 10.5, 31.0], "elements": "O Si O O O Si Si Si Si O O Si O O Si O O Si O O O Si O O O O O Si Si Si O O O O O Si O Si O Si O O O Si Si O O O Si Si O O Si O Si O O O O O O Si O O Si O O O O O O Si Hf O O Hf O Hf O Hf O O Hf O Hf O O O O O Hf Hf Hf O O Hf O O O Hf O Hf O Hf O O O O Hf Hf Hf Hf O Hf O O O Hf O O O O O Hf O Hf O O O O Hf O O O O Hf O O O O O Hf O O O O O La Lu O Lu O Lu O O O La O O La O Lu La O O Lu La La O O Lu O O O", "tags": "000101101000011110101101111000110100010111000001100111101000011001010111222211211122221111112221221122221111221112222112212122111112211121222211111111111111111111111111111111", "positions_angstrom": [[9.705, 2.914, 5.41], [5.353, 4.503, 6.821], [2.316, 9.972, 5.935], [4.588, 4.189, 10.829], [0.91, 6.389, 7.751], [9.124, 6.828, 11.791], [5.136, 0.365, 12.215], [0.956, 6.766, 6.152], [1.741, 6.889, 11.883], [6.154, 0.969, 8.017], [7.594, 1.298, 5.848], [10.492, 2.656, 8.561], [0.578, 3.699, 7.465], [6.543, 8.925, 9.399], [3.982, 3.781, 9.368], [1.536, 6.94, 10.282], [3.554, 0.15, 12.456], [9.18, 1.547, 6.187], [5.408, 0.424, 10.529], [6.654, 5.392, 6.442], [9.769, 0.013, 15.39], [2.352, 9.757, 11.903], [1.204, 1.643, 8.938], [2.558, 2.956, 17.979], [8.978, 9.846, 12.572], [5.782, 1.583, 12.966], [7.216, 4.088, 11.154], [7.882, 5.614, 7.447], [3.874, 9.891, 6.472], [2.011, 6.292, 8.936], [9.28, 5.561, 10.785], [6.312, 6.365, 10.263], [5.508, 2.968, 6.304], [2.512, 5.586, 12.443], [10.183, 0.298, 5.837], [0.75, 9.684, 6.4], [4.953, 0.424, 5.769], [7.218, 7.503, 9.529], [9.308, 1.839, 7.785], [3.9, 5.386, 13.412], [2.133, 10.033, 10.314], [3.806, 5.097, 16.804], [0.666, 5.363, 5.328], [6.073, 1.426, 6.451], [3.725, 6.947, 6.634], [9.153, 5.271, 6.603], [5.13, 4.514, 8.442], [2.557, 4.675, 9.234], [8.464, 4.32, 10.112], [10.303, 4.247, 6.144], [4.221, 5.457, 6.176], [9.681, 3.272, 9.832], [0.933, 0.097, 9.374], [10.108, 0.115, 10.385], [5.892, 5.073, 11.195], [3.804, 10.355, 8.036], [5.62, 5.799, 18.452], [2.442, 7.147, 5.698], [4.506, 8.368, 6.397], [0.769, 9.697, 8.034], [0.193, 8.203, 5.935], [10.12, 0.38, 12.063], [9.977, 1.855, 12.554], [7.91, 7.113, 8.098], [4.909, 0.551, 8.986], [2.636, 8.201, 12.23], [7.689, 4.542, 8.668], [4.08, 2.153, 9.166], [3.37, 6.848, 8.23], [6.02, 9.505, 12.438], [8.428, 7.897, 10.671], [5.427, 5.205, 16.956], [0.854, 6.523, 25.233], [0.845, 2.521, 23.665], [0.853, 5.046, 23.849], [4.351, 1.269, 25.245], [9.55, 2.688, 17.286], [4.093, 1.702, 18.275], [2.603, 5.372, 25.665], [9.74, 10.143, 20.124], [4.29, 1.714, 16.26], [7.284, 1.212, 15.977], [6.101, 3.932, 24.139], [6.103, 0.12, 25.672], [0.85, 1.266, 25.245], [7.849, 10.299, 23.851], [4.409, 8.776, 19.884], [2.957, 6.329, 21.118], [1.142, 0.777, 20.492], [0.848, 4.299, 15.992], [2.515, 9.84, 20.042], [4.551, 2.486, 21.514], [7.852, 6.522, 25.236], [4.348, 7.77, 23.658], [0.851, 10.301, 23.844], [0.693, 2.595, 21.371], [2.6, 2.562, 25.62], [7.847, 2.522, 23.66], [6.316, 1.252, 21.431], [8.274, 10.119, 16.509], [6.104, 7.812, 25.613], [7.851, 1.27, 25.244], [4.352, 10.297, 23.856], [2.601, 3.93, 24.144], [6.082, 3.747, 22.05], [4.699, 3.164, 19.646], [2.634, 3.276, 21.855], [1.372, 5.935, 18.248], [6.101, 9.184, 24.141], [9.6, 9.186, 24.13], [5.902, 10.208, 20.214], [2.853, 10.455, 15.898], [0.782, 8.8, 19.718], [4.352, 6.517, 25.24], [2.595, 7.815, 25.61], [9.594, 2.566, 25.621], [7.847, 7.772, 23.65], [0.092, 4.289, 17.942], [2.702, 8.968, 21.904], [9.602, 5.377, 25.663], [4.351, 5.046, 23.85], [1.58, 9.006, 15.423], [9.602, 7.817, 25.6], [4.415, 7.584, 21.544], [4.348, 2.518, 23.66], [2.6, 9.183, 24.136], [6.126, 3.7, 16.901], [8.895, 5.355, 17.858], [9.582, 3.726, 22.077], [9.019, 0.087, 18.307], [7.754, 7.876, 21.576], [9.603, 0.122, 25.661], [6.102, 5.37, 25.664], [6.183, 6.642, 21.064], [0.676, 3.826, 19.861], [7.846, 2.67, 21.557], [2.597, 0.12, 25.664], [5.994, 9.044, 22.056], [7.851, 5.049, 23.848], [0.854, 7.771, 23.647], [6.098, 2.563, 25.614], [9.6, 3.934, 24.144], [9.3, 1.337, 21.11], [1.812, 1.51, 15.16], [7.953, 8.428, 15.546], [3.963, 0.817, 20.384], [5.358, 5.702, 12.621], [5.743, 7.978, 14.357], [10.154, 8.726, 14.304], [3.723, 6.623, 14.419], [7.459, 5.504, 19.48], [4.054, 3.945, 14.123], [7.559, 2.367, 17.88], [4.449, 9.488, 15.294], [0.974, 10.129, 12.666], [8.92, 6.532, 20.715], [3.204, 4.924, 19.242], [7.728, 3.45, 19.738], [7.715, 9.261, 20.086], [8.468, 5.748, 15.417], [0.177, 7.207, 12.327], [7.508, 9.905, 11.001], [0.681, 7.013, 21.288], [9.576, 8.94, 21.93], [7.976, 3.634, 14.621], [2.775, 3.285, 15.822], [1.949, 6.78, 16.122], [9.977, 2.328, 14.918], [6.048, 0.81, 18.542], [2.931, 10.477, 17.996], [6.099, 2.631, 14.802], [8.255, 6.817, 13.107], [10.426, 6.874, 15.189], [6.147, 6.111, 15.833]]}, "structure_after_r2SCAN": {"cell_angstrom": [10.5, 10.5, 31.0], "elements": "O Si O O O Si Si Si Si O O Si O O Si O O Si O O O Si O O O O O Si Si Si O O O O O Si O Si O Si O O O Si Si O O O Si Si O O Si O Si O O O O O O Si O O Si O O O O O O Si Hf O O Hf O Hf O Hf O O Hf O Hf O O O O O Hf Hf Hf O O Hf O O O Hf O Hf O Hf O O O O Hf Hf Hf Hf O Hf O O O Hf O O O O O Hf O Hf O O O O Hf O O O O Hf O O O O O Hf O O O O O La Lu O Lu O Lu O O O La O O La O Lu La O O Lu La La O O Lu O O O", "tags": "000101101000011110101101111000110100010111000001100111101000011001010111222211211122221111112221221122221111221112222112212122111112211121222211111111111111111111111111111111", "positions_angstrom": [[9.705, 2.914, 5.41], [5.353, 4.503, 6.821], [2.316, 9.972, 5.935], [4.592, 4.198, 10.816], [0.91, 6.389, 7.751], [9.106, 6.858, 11.767], [5.127, 0.426, 12.206], [0.956, 6.766, 6.152], [1.72, 6.936, 11.862], [6.154, 0.969, 8.017], [7.594, 1.298, 5.848], [10.492, 2.656, 8.561], [0.578, 3.699, 7.465], [6.522, 8.941, 9.374], [3.976, 3.781, 9.365], [1.533, 6.973, 10.26], [3.541, 0.206, 12.406], [9.18, 1.547, 6.187], [5.411, 0.458, 10.519], [6.654, 5.392, 6.442], [9.739, 0.117, 15.389], [2.344, 9.794, 11.882], [1.204, 1.643, 8.938], [2.463, 3.041, 17.927], [8.961, 9.928, 12.554], [5.733, 1.669, 12.936], [7.21, 4.106, 11.148], [7.882, 5.614, 7.447], [3.874, 9.891, 6.472], [2.011, 6.292, 8.936], [9.281, 5.58, 10.772], [6.303, 6.375, 10.232], [5.508, 2.968, 6.304], [2.495, 5.633, 12.415], [10.183, 0.298, 5.837], [0.75, 9.684, 6.4], [4.953, 0.424, 5.769], [7.203, 7.521, 9.512], [9.308, 1.839, 7.785], [3.883, 5.461, 13.383], [2.13, 10.042, 10.291], [3.766, 5.172, 16.746], [0.666, 5.363, 5.328], [6.073, 1.426, 6.451], [3.725, 6.947, 6.634], [9.153, 5.271, 6.603], [5.13, 4.514, 8.442], [2.554, 4.679, 9.23], [8.464, 4.334, 10.115], [10.303, 4.247, 6.144], [4.221, 5.457, 6.176], [9.675, 3.277, 9.825], [0.924, 0.101, 9.369], [10.091, 0.133, 10.362], [5.885, 5.094, 11.181], [3.804, 10.355, 8.036], [5.544, 5.882, 18.431], [2.442, 7.147, 5.698], [4.506, 8.368, 6.397], [0.769, 9.697, 8.034], [0.193, 8.203, 5.935], [10.122, 0.438, 12.038], [9.995, 1.92, 12.494], [7.91, 7.113, 8.098], [4.909, 0.551, 8.986], [2.623, 8.241, 12.208], [7.689, 4.542, 8.668], [4.073, 2.157, 9.147], [3.37, 6.848, 8.23], [6.026, 9.584, 12.433], [8.421, 7.922, 10.642], [5.384, 5.31, 16.924], [0.751, 6.599, 25.189], [0.743, 2.597, 23.621], [0.751, 5.122, 23.805], [4.249, 1.345, 25.201], [9.481, 2.776, 17.24], [3.997, 1.782, 18.244], [2.501, 5.448, 25.621], [9.657, 10.241, 20.086], [4.245, 1.819, 16.244], [7.23, 1.296, 15.928], [5.998, 4.008, 24.095], [6.001, 0.197, 25.628], [0.747, 1.342, 25.201], [7.747, 10.376, 23.807], [4.316, 8.876, 19.837], [2.884, 6.414, 21.062], [1.048, 0.87, 20.446], [0.775, 4.363, 15.925], [2.423, 9.939, 19.986], [4.458, 2.574, 21.472], [7.749, 6.598, 25.192], [4.246, 7.846, 23.614], [0.749, 10.377, 23.8], [0.595, 2.686, 21.329], [2.498, 2.639, 25.575], [7.744, 2.598, 23.615], [6.214, 1.34, 21.403], [8.227, 10.216, 16.469], [6.002, 7.888, 25.569], [7.748, 1.347, 25.199], [4.25, 10.373, 23.812], [2.499, 4.006, 24.099], [5.986, 3.835, 22.01], [4.606, 3.243, 19.605], [2.534, 3.362, 21.819], [1.3, 6.019, 18.183], [5.999, 9.26, 24.097], [9.498, 9.263, 24.085], [5.813, 10.306, 20.175], [2.795, 10.544, 15.842], [0.694, 8.895, 19.669], [4.25, 6.593, 25.196], [2.493, 7.891, 25.566], [9.491, 2.642, 25.577], [7.745, 7.848, 23.606], [0.04, 4.357, 17.892], [2.602, 9.045, 21.853], [9.5, 5.453, 25.619], [4.248, 5.122, 23.806], [1.536, 9.078, 15.394], [9.499, 7.893, 25.556], [4.325, 7.682, 21.496], [4.246, 2.594, 23.616], [2.498, 9.259, 24.091], [6.11, 3.826, 16.833], [8.837, 5.431, 17.83], [9.482, 3.815, 22.033], [8.935, 0.185, 18.277], [7.666, 7.98, 21.532], [9.5, 0.198, 25.617], [5.999, 5.447, 25.62], [6.099, 6.754, 21.014], [0.596, 3.905, 19.814], [7.75, 2.749, 21.521], [2.494, 0.196, 25.62], [5.894, 9.14, 22.015], [7.748, 5.125, 23.804], [0.751, 7.847, 23.603], [5.996, 2.639, 25.57], [9.497, 4.01, 24.1], [9.208, 1.427, 21.073], [1.791, 1.588, 15.067], [7.943, 8.534, 15.478], [3.867, 0.904, 20.359], [5.332, 5.76, 12.581], [5.717, 8.08, 14.332], [10.109, 8.825, 14.297], [3.708, 6.705, 14.376], [7.394, 5.583, 19.456], [4.028, 4.023, 14.094], [7.489, 2.462, 17.846], [4.388, 9.624, 15.177], [0.963, 10.17, 12.637], [8.839, 6.631, 20.688], [3.139, 5.012, 19.191], [7.624, 3.524, 19.702], [7.626, 9.368, 20.051], [8.419, 5.81, 15.397], [0.153, 7.257, 12.287], [7.519, 9.944, 10.966], [0.608, 7.123, 21.24], [9.482, 9.043, 21.892], [7.929, 3.711, 14.557], [2.726, 3.362, 15.772], [1.891, 6.841, 16.061], [9.924, 2.416, 14.869], [5.965, 0.923, 18.52], [2.848, 10.557, 17.949], [6.052, 2.718, 14.773], [8.207, 6.847, 13.06], [10.374, 6.948, 15.123], [6.109, 6.258, 15.839]]}, "run_times": ["melt and quench of 2 cells with the learned potential PET-MAD, 64 runs (174 atoms): 2,757 to 5,370 s each on 4 vCPUs (AMD EPYC, Intel Xeon).", "r²SCAN relaxation, 128 runs (174 atoms): 119 to 1,285 s each on 16 vCPUs (AMD EPYC, Intel Xeon).", "HSE06 single point, 3 runs (174 atoms): 583 to 1,109 s each on 16 vCPUs (AMD EPYC, Intel Xeon)."]}